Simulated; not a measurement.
{"formula": "Ce2NBr3", "space_group": "I4_1/a", "property": "refractive index and optical absorption", "method": {"name": "r²SCAN+U by independent particles, moved to HSE06's gap, without excitons, local fields, phonons or spin–orbit coupling", "program": "dft", "known_error": "We have no test on magnets, and in our tests on 54 other crystals with direct gaps over 1.2 eV, it missed the refractive index measured below the gap by 3% on average."}, "notes": ["Spin–orbit coupling, which is left out, splits a partly filled f shell, and may change the gap and this spectrum markedly.", "The onsets share the error of HSE06's gap. We have no test on such magnets, and in our tests on 44 magnetic insulators of 3d metals HSE06 missed the measured gap by 0.7 eV on average.", "The remaining notes are on the crystal's structure and ground state.", "In our tests on UO₂, CeO₂ and CeF₃, the gap in r²SCAN+U was about 1 to 3 eV too narrow (against the measured gaps in Chen and Kaltsoyannis, J. Phys. Chem. C 126, 11426, 2022; Lukens et al., Chemical Science, 2023; and Itoh et al., Journal of Luminescence, 2009).", "r²SCAN+U can choose the wrong magnetic order, or give one to a crystal that really has none."], "caution": "Some of these results are doubtful; see the notes after them.", "structure": {"origin_choice": 2, "cell": {"a": 14.768, "c": 12.096}, "sites": [["Ce", "16f", 0.129, 0.0257, 0.2475], ["Ce", "16f", 0.1596, 0.4184, 0.449], ["N", "16f", 0.2211, 0.4937, 0.5989], ["Br", "16f", 0.0171, 0.0758, 0.6048], ["Br", "16f", 0.0418, 0.378, 0.8901], ["Br", "16f", 0.0804, 0.404, 0.1938]], "relaxed_in": "r²SCAN+U (U = 1 eV on Ce)", "starting_structure": "a measured one from the Crystallography Open Database"}, "values": {"refractive_index_at_long_wavelengths": 2.0, "electronic_permittivity": 4.0, "refractive_index_at_589_nm": 2.04, "refractive_index_at_589_nm_by_polarisation": {"across c": 2.03, "along c": 2.07}, "birefringence_at_long_wavelengths": 0.034, "birefringence_at_589_nm": 0.038, "abbe_number": 32, "onset_of_direct_absorption_at_1_per_μm_eV": 3.84, "onset_above_band_gap_eV": 0.03, "onset_of_direct_absorption_at_10_per_μm_eV": 5.58, "direct_absorption_at_589_nm_per_μm": 0, "efficiency_of_an_ideal_solar_cell_0.5_μm_thick_by_direct_absorption_percent": 0.2}, "ground_state": {"method": "r²SCAN+U", "program": "dft", "energy_above_hull_meV_per_atom": 0, "magnetic_order": "antiferromagnetic", "kind_of_order_is_decided_in_this_method": false}, "notes_on_the_results": {"notes": ["Every transition is moved up by 1.95 eV, which makes the least direct gap 3.81 eV, as in HSE06. That is also its band gap.", "The transition across r²SCAN+U's least direct gap, at Γ, is forbidden or nearly so: its Kane energy 2|p|²/m is under 0.01 eV. The first transition at that point whose mean Kane energy is 1 eV or more lies 2.42 eV higher.", "Some polarisation reaches 1 per μm at 3.83 eV, and at 3.92 eV all of them do, a spread of 0.08 eV. By axis, it is first reached at 3.83 eV across c and 3.92 eV along c.", "Up to 11 eV, the mean ε₂, smoothed by 0.1 eV, has peaks of 0.31 at 4.5 eV, 4.9 at 7.3 eV and 6.1 at 9.3 eV.", "The shift exceeds the gap that it corrects, so the strength of the absorption near the edge is uncertain. Where that absorption is strong, the index is uncertain too, even at long wavelengths. In a magnet one shift for all transitions is crude, and those within an ion's own shell, which colour many such crystals, are missing. r²SCAN+U misplaces the f levels of Ce, so the transitions from or to them are unreliable.", "The remaining notes are on the crystal's structure and ground state.", "Learned potentials relaxed some other structures of this formula and put them higher, and DFT didn't calculate them, so one may still be lower.", "The magnetic order is undecided, since the lowest states are too close to rank with confidence."]}, "run_times": {"this_property": ["HSE06 single point with band energies (48 atoms, 4 k-points, bands at 2 k-points, spin-polarised): 73 min on 32 vCPUs (AMD EPYC).", "r²SCAN+U single point with independent-particle optics (48 atoms, 3×3×3 k-mesh, 426 empty bands, k·p interpolation between the k-points, spin-polarised): 55 min on 32 vCPUs (AMD EPYC).", "r²SCAN+U single point with independent-particle optics (48 atoms, 3×3×3 k-mesh, 1 k-point for the optics, 278 empty bands, spin-polarised): 13 min on 16 vCPUs (AMD EPYC).", "Together these used 72 vCPU-hours."]}}